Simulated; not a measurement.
{"series": "Core levels after a step on hydroxylated α-Al₂O₃(0001), with 15.3 bridging OH per nm²: AlBr₃ monomer loses one Br after another, the first as it arrives from the gas", "what_changes": "the number of ligands already lost", "about": "These values are gathered from the members' own records, and the series may have further members that aren't given here. A pair of members is compared in the methods that have both. The methods disagree on it if two put it in opposite orders, each by more than any stated margin, and it's otherwise too close to tell if one is within that margin. Signs are counted likewise. A percentage is null where the mean size is within the margin. Agreement between methods doesn't show that they're right.", "quantities": [{"quantity": "Al 2p3/2 binding energy from the clean face's vacuum level, in eV", "methods_and_checks": ["Plane-wave PAW DFT in VASP 6.6.1, as the difference of total energies with and without a core hole, corrected on a surface for the hole's periodic images. Each functional takes the same structure, which r²SCAN+rVV10 in our DFT code relaxed, mostly from a learned potential's proposal. Each element's binding energies are tied to one measured line, so the functionals' agreement on their size shows little, and it's their changes between members that test them. The runs have a frozen core, and on our test molecules r²SCAN's 2p shifts of Al, Si, P and S were on average 6 to 7% larger than all-electron PySCF's, by up to 0.6 eV, and some metals' were off by as large a share or more. A small shift whose initial- and final-state parts nearly cancel can be off by a larger one. A member with unlike atoms of an element gives the sort that its note names. Unless the quantity names an element, that atom can be of another element from one member to the next, as the one that binds comes first. Outside metals each face has its own zero, its vacuum level, so a change of binding energy between faces includes that of their potentials, and spectra wouldn't show it as it stands. Members can differ in their site and coverage, and their own records have the known errors."], "members": [{"member": "0", "note": "2p3/2 of Al in AlBr2, bonded to 2 Br, and to 3 O of the surface; its sort is unchecked against measurements", "r²SCAN": 78.64, "HSE06": 78.58, "PBEsol": 78.4}, {"member": "1", "note": "2p3/2 of Al in AlBr, bonded to Br, and to 3 O of the surface; its sort is unchecked against measurements", "r²SCAN": 77.88, "HSE06": 77.82, "PBEsol": 77.71}], "agreement": {"margin": 0.1, "all methods": {"on_each_member's_sign": {"agree": 2, "disagree": 0}, "on_each_pair's_order": {"agree": 1, "disagree": 0}}, "HSE06 against r²SCAN": {"on_each_member's_sign": {"agree": 2, "disagree": 0}, "on_each_pair's_order": {"agree": 1, "disagree": 0}, "mean_difference": -0.06, "mean_absolute_difference_as_percent_of_the_mean_size": 0.1, "mean_absolute_difference_in_changes_between_members_as_percent_of_their_mean_size": 0.0}, "PBEsol against r²SCAN": {"on_each_member's_sign": {"agree": 2, "disagree": 0}, "on_each_pair's_order": {"agree": 1, "disagree": 0}, "mean_difference": -0.205, "mean_absolute_difference_as_percent_of_the_mean_size": 0.3, "mean_absolute_difference_in_changes_between_members_as_percent_of_their_mean_size": 9.2}}}, {"quantity": "Br 3d5/2 binding energy from the clean face's vacuum level, in eV", "methods_and_checks": ["Plane-wave PAW DFT in VASP 6.6.1, as the difference of total energies with and without a core hole, corrected on a surface for the hole's periodic images. Each functional takes the same structure, which r²SCAN+rVV10 in our DFT code relaxed, mostly from a learned potential's proposal. Each element's binding energies are tied to one measured line, so the functionals' agreement on their size shows little, and it's their changes between members that test them. The runs have a frozen core, and on our test molecules r²SCAN's 2p shifts of Al, Si, P and S were on average 6 to 7% larger than all-electron PySCF's, by up to 0.6 eV, and some metals' were off by as large a share or more. A small shift whose initial- and final-state parts nearly cancel can be off by a larger one. A member with unlike atoms of an element gives the sort that its note names. Unless the quantity names an element, that atom can be of another element from one member to the next, as the one that binds comes first. Outside metals each face has its own zero, its vacuum level, so a change of binding energy between faces includes that of their potentials, and spectra wouldn't show it as it stands. Members can differ in their site and coverage, and their own records have the known errors."], "members": [{"member": "0", "note": "3d5/2 of Br in AlBr2, bonded to Al; its sort is unchecked against measurements", "r²SCAN": 72.55, "HSE06": 72.51, "PBEsol": 72.64}, {"member": "1", "note": "3d5/2 of Br in AlBr, bonded to Al; its sort is unchecked against measurements", "r²SCAN": 73.24, "HSE06": 73.23, "PBEsol": 73.27}], "agreement": {"margin": 0.1, "all methods": {"on_each_member's_sign": {"agree": 2, "disagree": 0}, "on_each_pair's_order": {"agree": 1, "disagree": 0}}, "HSE06 against r²SCAN": {"on_each_member's_sign": {"agree": 2, "disagree": 0}, "on_each_pair's_order": {"agree": 1, "disagree": 0}, "mean_difference": -0.025, "mean_absolute_difference_as_percent_of_the_mean_size": 0.0, "mean_absolute_difference_in_changes_between_members_as_percent_of_their_mean_size": 4.3}, "PBEsol against r²SCAN": {"on_each_member's_sign": {"agree": 2, "disagree": 0}, "on_each_pair's_order": {"agree": 1, "disagree": 0}, "mean_difference": 0.06, "mean_absolute_difference_as_percent_of_the_mean_size": 0.1, "mean_absolute_difference_in_changes_between_members_as_percent_of_their_mean_size": 8.7}}}, {"quantity": "shift from the substrate's own line, of a surface atom that the species has changed, in eV", "methods_and_checks": ["Plane-wave PAW DFT in VASP 6.6.1, as the difference of total energies with and without a core hole, corrected on a surface for the hole's periodic images. Each functional takes the same structure, which r²SCAN+rVV10 in our DFT code relaxed, mostly from a learned potential's proposal. Each element's binding energies are tied to one measured line, so the functionals' agreement on their size shows little, and it's their changes between members that test them. The runs have a frozen core, and on our test molecules r²SCAN's 2p shifts of Al, Si, P and S were on average 6 to 7% larger than all-electron PySCF's, by up to 0.6 eV, and some metals' were off by as large a share or more. A small shift whose initial- and final-state parts nearly cancel can be off by a larger one. A member with unlike atoms of an element gives the sort that its note names. Unless the quantity names an element, that atom can be of another element from one member to the next, as the one that binds comes first. Outside metals each face has its own zero, its vacuum level, so a change of binding energy between faces includes that of their potentials, and spectra wouldn't show it as it stands. Members can differ in their site and coverage, and their own records have the known errors."], "members": [{"member": "0", "note": "1s of surface O bonded to 2 Al, and to Al of the species; its sort is unchecked against measurements", "r²SCAN": -0.12, "HSE06": -0.13, "PBEsol": -0.13}, {"member": "1", "note": "1s of surface O bonded to 2 Al, and to Al of the species; its sort is unchecked against measurements", "r²SCAN": -0.12, "HSE06": -0.12, "PBEsol": -0.12}], "agreement": {"margin": 0.1, "all methods": {"on_each_member's_sign": {"agree": 2, "disagree": 0}, "on_each_pair's_order": {"agree": 0, "disagree": 0, "too_close_to_tell": 1}}, "HSE06 against r²SCAN": {"on_each_member's_sign": {"agree": 2, "disagree": 0}, "on_each_pair's_order": {"agree": 0, "disagree": 0, "too_close_to_tell": 1}, "mean_difference": -0.005, "mean_absolute_difference_as_percent_of_the_mean_size": 4.2, "mean_absolute_difference_in_changes_between_members_as_percent_of_their_mean_size": null}, "PBEsol against r²SCAN": {"on_each_member's_sign": {"agree": 2, "disagree": 0}, "on_each_pair's_order": {"agree": 0, "disagree": 0, "too_close_to_tell": 1}, "mean_difference": -0.005, "mean_absolute_difference_as_percent_of_the_mean_size": 4.2, "mean_absolute_difference_in_changes_between_members_as_percent_of_their_mean_size": null}}}]}